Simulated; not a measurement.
{"formula": "K3YPu2Se6", "space_group": "C2/m", "property": "effective masses", "method": {"name": "r²SCAN+rVV10 without spin–orbit coupling or phonons, as the bare bands' conductivity masses, averaged over each edge's carriers at 300 K", "program": "The DFT code and BoltzTraP2 26.3.1"}, "notes": ["A carrier's mass is the harmonic mean over directions.", "The distance to the next band is the least at one k-point, among the states within 0.1 eV of the edge.", "The moments are held in their order, which a real crystal may have lost at 300 K. Another order, even of nearly the same energy, can halve or double a heavy mass.", "Values are capped at 50 mₑ. A heavier mass is only rough, and the interpolation's noise can make it far too light.", "The magnetic cell is 4 times as large as the crystal's primitive cell. That folds the bands, so the next band can be the same one, brought from another wavevector.", "In reality an actinide's 5f bands are much changed by spin–orbit coupling and by correlation, which are left out, so the figures for any edge that is made of them are only a rough guide.", "The remaining notes are on the crystal's structure and ground state.", "A partly filled 5f shell has several states in r²SCAN, and a calculation can end in one that is up to 0.1 eV per atom above the lowest, with another gap and another ranking of the magnetic orders.", "r²SCAN puts the filled 5f levels of plutonium too high and the empty ones too low, so the real gap may be much wider than r²SCAN's.", "With spin–orbit coupling a gap in r²SCAN+rVV10 is usually too narrow, so it needn't be nearer the real one than the gap without.", "r²SCAN+rVV10 can choose the wrong magnetic order, or give one to a crystal that really has none."], "caution": "Some of these results are doubtful; see the notes after them.", "structure": {"cell": {"a": 7.375, "b": 12.78, "c": 7.912, "beta": 108.07}, "sites": [["K", "2a", 0, 0, 0], ["K", "4g", 0, 0.3323, 0], ["Y", "2d", 0, 0.5, 0.5], ["Pu", "4h", 0, 0.1666, 0.5], ["Se", "4i", 0.2417, 0, 0.7095], ["Se", "8j", 0.2339, 0.336, 0.7094]], "relaxed_in": "r²SCAN+rVV10", "starting_structure": "a calculated one from the Alexandria database"}, "values": {"electron_mass_mₑ": "over 50", "electron_masses_by_direction_mₑ": {"along b": "over 50", "at 10° from [10−1]": "over 50", "at 6° from [101]": "over 50"}, "electron_density_of_states_mass_mₑ": 20, "effective_density_of_conduction_states_at_300_K_per_cm3": 2.2e+21, "distance_to_the_next_conduction_band_of_its_spin_eV": 0.0, "hole_mass_mₑ": "over 50", "hole_masses_by_direction_mₑ": {"along b": 40, "at 5° from a": "over 50", "at 5° from the normal to the ab plane": "over 50"}, "hole_density_of_states_mass_mₑ": 18, "effective_density_of_valence_states_at_300_K_per_cm3": 1.9e+21, "distance_to_the_next_valence_band_of_its_spin_eV": 0.0}, "ground_state": {"method": "r²SCAN+rVV10", "program": "dft", "energy_above_hull_meV_per_atom": 1, "magnetic_order": "antiferromagnetic"}, "notes_on_the_results": {"notes": ["Electrons: 86 mₑ along b, 250 at 10° from [10−1] and 720 at 6° from [101], with a harmonic mean of 180. Their density-of-states mass, with all bands and valleys, is 19.9 mₑ. At the edge's own wavevector, the next band of its spin lies 0.01 eV higher. Among the states within 0.1 eV of the edge, that vertical distance falls to zero.", "Holes: 39.5 mₑ along b, 3000 at 5° from a and 4400 at 5° from the normal to the ab plane, with a harmonic mean of 120. Their density-of-states mass, with all bands and valleys, is 18.0 mₑ. At the edge's own wavevector, the next band of its spin lies 0.03 eV lower. Among the states within 0.1 eV of the edge, that vertical distance falls to zero.", "HSE06 puts a band edge in another valley, so the masses may differ from these.", "The gap of these bands, 0.89 eV, is well under HSE06's, 2.52, so their edges may be other states than the real ones, or have other shapes.", "A check of the slopes at some points suggests that the interpolation makes the electrons about 8% too heavy.", "The remaining notes are on the crystal's structure and ground state.", "The ground state's moments on plutonium are the spins alone, without the orbital moments that spin–orbit coupling brings. The real moments on plutonium, and their order, may be quite different, or they may vanish.", "In its magnetic order, a distortion shifts atoms by up to 0.01 Å, which is averaged out in the structure that is given.", "The ground state's band edges weren't searched for again with spin–orbit coupling, so its gap with that may be too wide."], "on_the_method": {"known_error": "We have no test on magnets or on bands as narrow as its electrons' and holes', whose masses depend strongly on the functional, and whose real carriers often hop as small polarons."}}, "run_times": {"this_property": ["r²SCAN+rVV10 single point with band energies, 6 runs (48 atoms, 48 k-points, spin-polarised): from 10 min (bands at 15 k-points) to 28 min (bands at 160 k-points) on 16 vCPUs, summing to 2.0 h.", "BoltzTraP2, band interpolation and Boltzmann transport (48 atoms, 40 bands, 91 irreducible k-points): 5 s on 4 vCPUs (AMD EPYC).", "Together these used 31 vCPU-hours."]}}